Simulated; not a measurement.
{"formula": "NaGaGe2O6", "space_group": "C2/c", "property": "electric field gradients and quadrupole couplings", "method": {"name": "r²SCAN", "program": "dft", "known_error": "In our tests on 74 crystals, 83 quadrupole couplings of various elements lay typically 10% from the measured ones, and within 25% four times in five, though small ones can be far off."}, "notes": ["The gradients are for atoms at rest. Vzz is the tensor's principal value of largest size. A coupling is the size of eQVzz/h, for the isotope's tabulated quadrupole moment Q (Stone, IAEA, INDC(NDS)-0833, 2021). A site's number counts its element's sites in the structure's order.", "The remaining notes are on the crystal's structure and ground state.", "The gap in r²SCAN is typically 20 to 30% too narrow, by our tests."], "caution": "Some of these results are doubtful; see the notes after them.", "values": {"sites": {"Na": {"Vzz_1e21_V_per_m2": 1.13, "asymmetry": 0.65, "isotope": "23Na", "quadrupole_coupling_size_MHz": 2.83, "highest_NQR_line_MHz": 1.51}, "Ga": {"Vzz_1e21_V_per_m2": -1.61, "asymmetry": 0.17, "Vzz_axis": "at 37° to its shortest bond (to O)", "isotope": "69Ga", "quadrupole_coupling_size_MHz": 6.66, "highest_NQR_line_MHz": 3.35}, "Ge": {"Vzz_1e21_V_per_m2": -6.5, "asymmetry": 0.35, "isotope": "73Ge", "quadrupole_coupling_size_MHz": 30.8, "highest_NQR_line_MHz": 5.08}, "O1": {"Vzz_1e21_V_per_m2": 8.89, "asymmetry": 0.9, "isotope": "17O", "quadrupole_coupling_size_MHz": 5.5, "highest_NQR_line_MHz": 1.48}, "O2": {"Vzz_1e21_V_per_m2": 11.3, "asymmetry": 0.52, "isotope": "17O", "quadrupole_coupling_size_MHz": 7.0, "highest_NQR_line_MHz": 2.01}, "O3": {"Vzz_1e21_V_per_m2": 11.6, "asymmetry": 0.25, "isotope": "17O", "quadrupole_coupling_size_MHz": 7.16, "highest_NQR_line_MHz": 2.12}}}, "structure": {"cell": {"a": 9.92, "b": 8.81, "c": 5.465, "beta": 107.34}, "sites": [["Na", "4e", 0, 0.1959, 0.25], ["Ga", "4e", 0, 0.593, 0.25], ["Ge", "8f", 0.2116, 0.0962, 0.7734], ["O", "8f", 0.1034, 0.4188, 0.1269], ["O", "8f", 0.1374, 0.0132, 0.9946], ["O", "8f", 0.142, 0.2749, 0.692]], "relaxed_in": "r²SCAN", "starting_structure": "a measured one from the Crystallography Open Database"}, "ground_state": {"method": "r²SCAN", "program": "dft", "energy_above_hull_meV_per_atom": 0, "magnetic_order": "none"}, "notes_on_the_results": {"notes": ["By Löwdin's projections, Ga's p orbital along the axis of Vzz holds 0.43 electrons, and the two across it 0.42 each on average. These counts move charge from anions to cations, so they compare only between sites with like neighbours, and to about 0.03 electron. In our tests an imbalance of under 0.2 electron followed the gradient poorly.", "Where the asymmetry is near 1, Vzz's sign and axis say little."]}, "run_times": {"this_property": ["r²SCAN single point with electric field gradients (20 atoms, 168 k-points): 7 s on 16 vCPUs (AMD EPYC).", "r²SCAN single point (20 atoms, 168 k-points): 10 s on 16 vCPUs (AMD EPYC).", "Together these used 4.5 vCPU-minutes."]}}